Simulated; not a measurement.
{"formula": "Tl2BiScS4", "space_group": "P2/m", "property": "effective masses", "method": {"name": "r²SCAN+rVV10 without spin–orbit coupling or phonons, as the bare bands' conductivity masses, averaged over each edge's carriers at 300 K", "program": "The DFT code and BoltzTraP2 26.3.1", "known_error": "Without spin–orbit coupling, masses in compounds of Tl, Pb, Bi, Po or At can be far off, and in our tests on two lead chalcogenides were about four times the measured ones or more."}, "notes": ["A carrier's mass is the harmonic mean over directions.", "The distance to the next band is the least at one k-point, among the states within 0.1 eV of the edge.", "Spin–orbit coupling on its heavy atoms can change the masses markedly.", "Coordinates of k are in the reciprocal axes of the conventional cell.", "The remaining notes are on the crystal's structure and ground state.", "Without spin–orbit coupling, the gap in r²SCAN+rVV10 of a compound of Pb, Bi or Po can be far wider than the real one, as it is in PbTe and Bi₂Te₃.", "With spin–orbit coupling a gap in r²SCAN+rVV10 is usually too narrow, so it needn't be nearer the real one than the gap without."], "structure": {"cell": {"a": 6.872, "b": 3.921, "c": 7.717, "beta": 106.79}, "sites": [["Tl", "1a", 0, 0, 0], ["Tl", "1e", 0.5, 0.5, 0], ["Bi", "1f", 0, 0.5, 0.5], ["Sc", "1g", 0.5, 0, 0.5], ["S", "2m", 0.2544, 0, 0.704], ["S", "2n", 0.2855, 0.5, 0.3057]], "relaxed_in": "r²SCAN+rVV10", "starting_structure": "a calculated one from the Alexandria database"}, "values": {"electron_mass_mₑ": 0.27, "electron_masses_by_direction_mₑ": {"along [101]": 0.2, "along b": 0.21, "at 8° from [10−1]": 0.77}, "electron_density_of_states_mass_mₑ": 0.31, "effective_density_of_conduction_states_at_300_K_per_cm3": 4.3e+18, "conduction_bottom_at": "zone-boundary point k = (0.5, 0.5, −0.5)", "distance_to_the_next_conduction_band_eV": 0.23, "hole_mass_mₑ": 0.49, "hole_masses_by_direction_mₑ": {"normal to the ab plane": 0.29, "along a": 0.71, "along b": 0.82}, "hole_density_of_states_mass_mₑ": 0.52, "effective_density_of_valence_states_at_300_K_per_cm3": 9.5e+18, "valence_top_at": "zone-boundary point k = (0, 0, 0.5)", "distance_to_the_next_valence_band_eV": 1.07}, "ground_state": {"method": "r²SCAN+rVV10", "program": "dft", "energy_above_hull_meV_per_atom": 15, "magnetic_order": "none"}, "run_times": {"this_property": ["r²SCAN+rVV10 single point with band energies, 5 runs (8 atoms, 120 k-points): from 3 s (bands at 80 k-points) to 11 s (bands at 320 k-points) on 16 vCPUs, summing to 41 s.", "BoltzTraP2, band interpolation and Boltzmann transport (8 atoms, 3 bands, 558 irreducible k-points): 6 s on 4 vCPUs (Intel Xeon).", "Together these used 11 vCPU-minutes."]}}